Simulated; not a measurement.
{"formula": "BaAg2HfSe4", "space_group": "I222", "property": "effective masses", "method": {"name": "r²SCAN+rVV10 without spin–orbit coupling or phonons, as the bare bands' conductivity masses, averaged over each edge's carriers at 300 K", "program": "The DFT code and BoltzTraP2 26.3.1", "known_error": "In our tests against HSE06 with spin–orbit coupling, r²SCAN's mean masses were 8% off for the electrons of 12 semiconductors and 13% off for the holes of nine, which were mostly too light."}, "notes": ["A carrier's mass is the harmonic mean over directions.", "The distance to the next band is the least at one k-point, among the states within 0.1 eV of the edge.", "Coordinates of k are in the reciprocal axes of the conventional cell.", "The remaining notes are on the crystal's structure and ground state.", "r²SCAN+rVV10 puts Cu's and Ag's filled d levels too high, so such a compound's gap is typically 0.6 to 1.1 eV too narrow, and can close."], "structure": {"cell": {"a": 6.865, "b": 7.573, "c": 8.509}, "sites": [["Ag", "4i", 0, 0, 0.333], ["Ba", "2b", 0.5, 0, 0], ["Hf", "2d", 0, 0.5, 0], ["Se", "8k", 0.1996, 0.2998, 0.8271]], "relaxed_in": "r²SCAN+rVV10", "starting_structure": "a calculated one from the Alexandria database"}, "values": {"electron_mass_mₑ": 0.69, "electron_masses_by_direction_mₑ": {"along a": 0.58, "along c": 0.68, "along b": 0.87}, "electron_density_of_states_mass_mₑ": 0.94, "effective_density_of_conduction_states_at_300_K_per_cm3": 2.3e+19, "conduction_bottom_at": "Γ", "distance_to_the_next_conduction_band_eV": 0.39, "hole_mass_mₑ": 0.36, "hole_masses_by_direction_mₑ": {"along c": 0.28, "along b": 0.39, "along a": 0.44}, "hole_density_of_states_mass_mₑ": 0.36, "effective_density_of_valence_states_at_300_K_per_cm3": 5.3e+18, "valence_top_at": "zone-boundary point k = (0, 0, 1)", "distance_to_the_next_valence_band_eV": 1.66}, "ground_state": {"method": "r²SCAN+rVV10", "program": "dft", "energy_above_hull_meV_per_atom": 91, "magnetic_order": "none"}, "run_times": {"this_property": ["r²SCAN+rVV10 single point with band energies (8 atoms, 108 k-points, bands at 51 k-points): 23 s on 4 vCPUs (AMD EPYC).", "r²SCAN+rVV10 single point with band energies, 5 runs (8 atoms, 108 k-points): from 12 s (bands at 67 k-points) to 30 s (bands at 320 k-points) on 16 vCPUs (AMD EPYC), summing to 1.9 min.", "BoltzTraP2, band interpolation and Boltzmann transport (8 atoms, 3 bands, 535 irreducible k-points): 19 s on 4 vCPUs (AMD EPYC).", "Together these used 33 vCPU-minutes."]}}